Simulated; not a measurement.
{"formula": "TlGeAsTe3", "space_group": "P2_1/m", "property": "relaxed structure and formation energy", "method": {"name": "r²SCAN+rVV10", "program": "our DFT code"}, "notes": ["A learned potential took the relaxation's first steps, and DFT finished it. No distortion of lower symmetry was looked for, except any that an order of spins or orbitals brings, so the crystal may be unstable against one.", "The values with spin–orbit coupling rest on a further run, with no atom moved. All the others leave it out. In our tests on six compounds, our DFT code and VASP differed by 0.01 eV per atom on average in the coupling's effect on the formation energy.", "The hull is built from a list of measured and predicted phases of these elements, in the same method. Most of those were relaxed by a learned potential and then loosely by DFT, which in a few left the potential's cell as it was.", "Without spin–orbit coupling, which lowers free atoms of Tl, Pb, Bi and Po, the cohesive energy is too high.", "A label such as Te1 counts that element's sites, in the structure's order.", "Our list of phases has no other structure of this formula, so none was compared.", "Its two gaps alone don't show whether spin–orbit coupling has inverted the bands.", "With spin–orbit coupling a gap in r²SCAN+rVV10 is usually too narrow, unless the bands are inverted, so it needn't be nearer the real one than the gap without."], "caution": "Some of these results are doubtful; see the notes after them.", "structure": {"cell": {"a": 9.472, "b": 4.095, "c": 9.575, "beta": 104.25}, "sites": [["Tl", "2e", 0.1652, 0.25, 0.2164], ["Ge", "2e", 0.1147, 0.25, 0.5398], ["As", "2e", 0.6383, 0.25, 0.1483], ["Te", "2e", 0.1385, 0.25, 0.8304], ["Te", "2e", 0.5721, 0.25, 0.8521], ["Te", "2e", 0.6894, 0.25, 0.4701]], "relaxed_in": "r²SCAN+rVV10", "before_relaxation": {"source": "a calculated one from the Alexandria database", "space_group": "P2_1/m", "cell": {"a": 9.631, "b": 4.142, "c": 9.816, "beta": 105.02}, "sites": [["Tl", "2e", 0.1734, 0.25, 0.2223], ["Ge", "2e", 0.1141, 0.25, 0.5406], ["As", "2e", 0.6398, 0.25, 0.1495], ["Te", "2e", 0.1415, 0.25, 0.8277], ["Te", "2e", 0.5725, 0.25, 0.8566], ["Te", "2e", 0.6902, 0.25, 0.4669]]}}, "values": {"formation_energy_eV_per_atom": -0.103, "energy_above_hull_meV_per_atom": 38, "cohesive_energy_eV_per_atom": 2.93, "band_gap_eV": 0.38, "gap_is_direct": false, "least_direct_gap_eV": 0.61, "density_g_per_cm3": 6.78, "volume_Å3_per_atom": 30.0, "magnetic_order": "none", "formation_energy_with_spin_orbit_eV_per_atom": -0.08, "band_gap_with_spin_orbit_eV": 0.15, "least_direct_gap_with_spin_orbit_eV": 0.52, "dimensions_of_bonding": 3, "is_polar": false, "nearest_neighbours_Å": {"Ge–Te": 2.74, "As–Te": 2.75, "Tl–Ge": 3.25}, "neighbours": {"Tl": "1 Ge at 3.25 Å and 7 Te at 3.41 to 3.64 Å", "Ge": "3 Te (1 at 2.74 and 2 at 2.78 Å), 2 Ge at 2.95 Å and 1 Tl at 3.25 Å", "As": "6 Te at 2.75 to 3.00 Å", "Te1": "1 Ge at 2.74 Å, 2 As at 2.91 Å and 3 Tl (2 at 3.47 and 1 at 3.64 Å)", "Te2": "3 As (1 at 2.75 and 2 at 2.86 Å) and 2 Tl at 3.41 Å", "Te3": "2 Ge at 2.78 Å, 1 As at 3.00 Å and 2 Tl at 3.61 Å"}, "lowest_mixture_of_other_formulas": [{"formula": "Tl2GeTe5", "space_group": "P4/mbm", "share_of_atoms": 0.667, "formation_energy_eV_per_atom": -0.189, "structure_is_from": "the Materials Project"}, {"formula": "GeAs2", "space_group": "Pbam", "share_of_atoms": 0.25, "formation_energy_eV_per_atom": -0.059, "structure_is_from": "the Materials Project"}, {"formula": "Te", "share_of_atoms": 0.083}], "energy_above_that_mixture_meV_per_atom": 38}, "notes_on_the_results": {"notes": ["With a gap as narrow as this crystal's, r²SCAN+rVV10 can put the wrong valley lowest, as it does in Ge.", "Through its 2 As, Te1 shares an edge with 1 Te, and corners with 8 Te (Te–As–Te 89 to 176°). Through its 3 As, Te2 shares edges with 3 Te, and corners with 9 Te (Te–As–Te 86 to 176°). Through its 1 As, Te3 shares corners with 5 Te (Te–As–Te 86 to 176°). That count leaves out Tl and Ge.", "The formation energy is relative to hcp Tl, diamond Ge, grey As and trigonal Te.", "No moments survive from a start with parallel spins.", "The band gap is indirect, from a point near k = (0, 0.04, 0) to a point near k = (0, 0.46, 0). The least direct gap lies at a point near k = (0.12, 0, 0.07). Here k is in the reciprocal axes of the conventional cell.", "In r²SCAN+rVV10, a gap as narrow as this crystal's is often half the real one, or less."], "on_the_method": {"known_error": "On compounds with a large volume per atom in our tests, it missed measured formation enthalpies by 0.06 eV per atom and volumes by 1.7% on average. Its competing phases and elements may have used any of our builds. Put on one zero, their energies agreed within 0.13 meV per atom in nine of ten, but about one magnetic run in fifty ended in another state."}}, "run_times": {"relaxation_and_ground_state": ["The learned potential PET-MAD, first guess at the structure, which DFT may not use (12 atoms): 20 s on 4 vCPUs (AMD EPYC).", "Our DFT code, r²SCAN+rVV10 single point, 2 runs (12 atoms): 18 s (36 k-points) and 22 s (24 k-points, spin-polarised) on 4 vCPUs (Intel Xeon).", "Our DFT code, r²SCAN+rVV10 relaxation, 2 runs (12 atoms): 20 s (100 k-points, 7 steps) and 41 s (48 k-points, 11 steps) on 16 vCPUs (Intel Xeon).", "Our DFT code, r²SCAN+rVV10 single point with band energies, 4 runs (12 atoms, 70 k-points): from 7 s (bands at 11 k-points) to 38 s (bands at 136 k-points) on 16 vCPUs (Intel Xeon), summing to 69 s.", "Our DFT code, r²SCAN+rVV10+SOC single point with band energies, 2 runs (12 atoms, 36 k-points): 23 s (bands at 17 k-points) and 40 s (with a search for the band edges over many further k-points) on 16 vCPUs (Intel Xeon).", "Together these used 55 vCPU-minutes."]}}